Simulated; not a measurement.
{"property": "hyperfine couplings of a paramagnetic defect, as ESR and ENDOR would see them", "host": "4H-SiC", "formula": "SiC", "defect": "P on a site of C next to Sc on a site of Si", "symbol": "P_C–Sc_Si", "charge": 1, "spin_S": "1/2", "lies_on": "the quasi-cubic site of C and the quasi-cubic site of Si", "method": "Every coupling is calculated by DFT, and not measured, in the plane-wave PAW program VASP 6.6.1 (a patched build), with the tensors as in Szász, Hornos, Marsman and Gali (Phys. Rev. B 88, 075202). Each is under its method's name: the screened hybrid HSE06; DD-PBE0, an unscreened hybrid with a share of 1/ε∞ = 0.151 of exact exchange (with ε∞ from r²SCAN in our DFT code); the meta-GGA r²SCAN; or the GGA PBEsol. With less exact exchange a trapped carrier tends to spread further. The cell has 160 sites, on r²SCAN's lattice from our DFT code, with the Γ point alone, a cutoff of 400 eV and the PAW files C, P_GW, Sc_sv and Si_GW. The starting structure and the spin came from an earlier search over sites, shapes and spins, in r²SCAN and HSE06 in our DFT code. HSE06 relaxed it at that spin, aiming at forces under 0.05 eV/Å. Each method was then made self-consistent at that one structure and spin, from HSE06's orbitals. To show the one k-point's error, which is probably smaller in the hybrids, PBEsol was also run on a 2×2×2 Monkhorst–Pack mesh. The contact term includes VASP's perturbative term for the core's polarisation at C and Sc, which VASP finds with a GGA's potential in every method. It leaves out the frozen core's polarisation at P and Si. The calculation is scalar-relativistic, with no spin–orbit coupling, and so has no g shift and no orbital term. It has no vibrations either. Nuclear spins, moments and abundances are from EasySpin's table, after Stone (IAEA INDC(NDS)-0658 and 0650).", "lab_check": "For nuclei other than transition-metal guests' own, the method passed its check against 73 measured couplings of 45 centres: HSE06's median error in a coupling's size was 7%, with 65 within 30%. DD-PBE0's was 7%, r²SCAN's 10% and PBEsol's 19%. HSE06's median error in 16 measured quadrupole couplings' sizes was 8%, and 58 of 71 centres had the point group of their source's model. Signs weren't checked, and many of the measured values were read from abstracts or from others' tables. Another 8 measured centres have no finished calculation.", "known_error": "In tests in HSE06 on a few centres, the largest coupling of the atom with the most spin changed by up to 7% in a cell twice as large (5 centres, in SiC, AlN, Si₃N₄ and HfO₂), by up to 3% with a higher cutoff and finer grids (9 centres), and by under 1% when relaxed further (10). In the first two of those tests, weaker couplings changed by up to 11% and 6%. All of those were at the Γ point. For five more centres in smaller cells of InGaZnO₄, In₂O₃ and ZnO, three of them at a mean-value point, the higher cutoff and finer grids changed none by over 4%. In narrower gaps the spin reaches further, and the errors are larger: for Se⁺ in Si, in PBEsol, 512 sites on a mesh changed the nearest Si's coupling by about 20%, and a weaker one by over a factor of two. Each PAW file was tested on a few small radicals or free ions, against all-electron X2C in PySCF in the same functional, with the coupling's operator by our own code. Each isotope below has VASP's error in a for the worst test with s-like spin, and for the worst with pure p or d spin, whose a comes from polarisation alone, where there was such a test. Those errors are percentages of the all-electron HSE06 value, and a positive one lies on the side away from zero. With p or d spin, much of r²SCAN's and PBEsol's difference from HSE06 in a is this error in the core's treatment, so b and the atoms' spins compare the functionals more fairly. The field gradients weren't tested in that way. Quadrupole couplings of B, Zn, Ga, Ge and In may be somewhat off. Searching 61 defects again, with three times the random moves, found a lower state at 7 of their 183 stable charges (4%).", "definitions": "Couplings are for H = S·A·I, with the state's whole spin S, and include the sign of the isotope's magnetic moment. The isotropic part a is the contact term. The axial part b is half of the dipolar principal value of largest size, so an axial tensor has a + 2b along its axis and a − b across it. At g = 2, 28.0 MHz splits a line by 1 mT. Vzz is the electric field gradient's principal value of largest size, and η is |Vxx − Vyy|/|Vzz|. In the methods other than HSE06, b and Vzz are from the principal values whose axes lie nearest to HSE06's. An atom's spin is the net spin, in electrons, of all the space that is nearer to it than to any other atom, so a vacancy's is shared among its neighbours. The parts by angular momentum are those within its PAW sphere, which misses much of a diffuse orbital and can take in some of a neighbour's. Places are in Å from the defect's middle. They and the axes are in the Cartesian frame of the primitive cell below. A small v is a vacancy.", "structure_in_HSE06": {"in_words": "One P lies on a 4-fold site of C, with 3 Si at 2.14 to 2.16 Å and 1 Sc at 2.43 Å. One Sc lies 0.68 Å from a 4-fold site of Si, with 4 C at 2.07 to 2.37 Å and 1 P at 2.43 Å. Those two atoms are 2.43 Å apart.", "atoms_as_element_x_y_z_spin": ["P -0.02 -0.01 1.22 0.01", "Sc 0.02 0.01 -1.22 0.09", "C -0.05 -2.06 -1.25 0.02", "C -1.80 0.99 -1.25 0.02", "Si -0.04 1.97 2.04 0.00", "Si 1.68 -1.01 2.04 0.00", "C 1.87 1.08 -1.28 0.58", "Si -1.75 -1.01 2.02 0.01", "C -0.02 -0.01 -3.59 0.02"]}, "spin_on_all_atoms_by_element": {"HSE06": {"C": 0.86, "P": 0.01, "Sc": 0.09, "Si": 0.04}, "DD-PBE0": {"C": 0.85, "P": 0.01, "Sc": 0.09, "Si": 0.05}, "r²SCAN": {"C": 0.86, "P": 0.01, "Sc": 0.09, "Si": 0.04}, "PBEsol": {"C": 0.83, "P": 0.01, "Sc": 0.08, "Si": 0.08}, "PBEsol on the mesh": {"C": 0.83, "P": 0.01, "Sc": 0.09, "Si": 0.08}}, "isotopes": {"⁴⁵Sc": {"I": "7/2", "γ/2π_MHz/T": 10.359, "Q_barn": -0.22, "natural_abundance_percent": 100.0, "tests_on_radicals": {"with pure d spin": {"all_electron_a_in_HSE06_MHz": -230, "VASP's_error_percent": {"HSE06": 3, "r²SCAN": -24, "PBEsol": 4}}, "with s-like spin": {"all_electron_a_in_HSE06_MHz": 1569, "VASP's_error_percent": {"HSE06": -4, "r²SCAN": 1, "PBEsol": -4}}, "VASP's_error_in_b_in_HSE06_percent": 13}}, "³¹P": {"I": "1/2", "γ/2π_MHz/T": 17.251, "natural_abundance_percent": 100.0, "tests_on_radicals": {"with s-like spin": {"all_electron_a_in_HSE06_MHz": 1159, "VASP's_error_percent": {"HSE06": 2, "r²SCAN": -4, "PBEsol": 3}}, "with pure p spin": {"all_electron_a_in_HSE06_MHz": 131, "VASP's_error_percent": {"HSE06": 14, "r²SCAN": -21, "PBEsol": 31}}, "VASP's_error_in_b_in_HSE06_percent": -1}}, "¹³C": {"I": "1/2", "γ/2π_MHz/T": 10.708, "natural_abundance_percent": 1.07, "tests_on_radicals": {"with s-like spin": {"all_electron_a_in_HSE06_MHz": 288, "VASP's_error_percent": {"HSE06": 1, "r²SCAN": 9, "PBEsol": 5}}, "with pure p spin": {"all_electron_a_in_HSE06_MHz": 83.2, "VASP's_error_percent": {"HSE06": 5, "r²SCAN": 40, "PBEsol": 19}}, "VASP's_error_in_b_in_HSE06_percent": 3}}, "²⁹Si": {"I": "1/2", "γ/2π_MHz/T": -8.465, "natural_abundance_percent": 4.6832, "tests_on_radicals": {"with s-like spin": {"all_electron_a_in_HSE06_MHz": -416, "VASP's_error_percent": {"HSE06": 1, "r²SCAN": -5, "PBEsol": 2}}, "with pure p spin": {"all_electron_a_in_HSE06_MHz": -145, "VASP's_error_percent": {"HSE06": 3, "r²SCAN": -15, "PBEsol": 8}}, "VASP's_error_in_b_in_HSE06_percent": -1}}}, "about_the_shells": "No symmetry was imposed on the runs. The approximate point group has those of the crystal's operations that keep the nearby atoms within 0.07 Å (0.2 Å in a flexible network, if its bonds match), and the main spins and their couplings within 15%, in HSE06 or on a mesh if one was run. Spins and tensors are averaged over it, since the supercell and its k-point often have less symmetry than the defect. Where they split like nuclei by more than that, the group found is too low. A shell is the nuclei of one element that lie about as far from the defect's middle and whose principal values match within about 5% of the largest, by symmetry or by chance. Its values are their mean, and its place, neighbours and axis are those of one of them. Only the defect's own atoms, those with the most spin and the most strongly coupled are given, and none that lies nearly as close to the defect's image in the next cell. The values are for one frozen structure, whose spin can be gathered on fewer atoms than ESR finds. A real centre that hops or tunnels between like distortions shows their average, and one on another of the host's sites may differ.", "approximate_point_group": "Cs", "shells": [{"nucleus": "⁴⁵Sc", "count": 1, "role": "the defect's own", "place_Å": "0.02 0.01 -1.22", "from_the_nearest_atom_with_the_most_spin_Å": 2.14, "neighbours": "4 C at 2.07 to 2.37 Å and 1 P at 2.43 Å", "spin_on_each_atom": {"HSE06": 0.093, "DD-PBE0": 0.092, "r²SCAN": 0.093, "PBEsol": 0.083, "PBEsol on the mesh": 0.086}, "spin_in_its_sphere_in_HSE06": {"s": 0.004, "p": 0.031, "d": 0.09}, "isotropic_a_MHz": {"HSE06": 46.4, "r²SCAN": 50.9, "PBEsol": -0.94, "PBEsol on the mesh": -8.25}, "core's_part_of_a_in_HSE06_MHz": -13.9, "axial_b_MHz": {"HSE06": 32.4, "DD-PBE0": 31.0, "r²SCAN": 31.3, "PBEsol": 23.6, "PBEsol on the mesh": 27.4}, "principal_values_in_HSE06_MHz": [111, 16.3, 11.7], "axis_of_b_in_HSE06": "0.87 0.50 -0.01", "quadrupole_coupling_eQVzz/h_MHz": {"HSE06": 15.6, "DD-PBE0": 15.3, "r²SCAN": 14.3, "PBEsol": 13.7, "PBEsol on the mesh": 13.9}, "η_in_HSE06": 0.61}, {"nucleus": "³¹P", "count": 1, "role": "the defect's own", "place_Å": "-0.02 -0.01 1.22", "from_the_nearest_atom_with_the_most_spin_Å": 3.32, "neighbours": "3 Si at 2.14 to 2.16 Å and 1 Sc at 2.43 Å", "spin_on_each_atom": {"HSE06": 0.006, "DD-PBE0": 0.007, "r²SCAN": 0.006, "PBEsol": 0.01, "PBEsol on the mesh": 0.009}, "spin_in_its_sphere_in_HSE06": {"p": 0.003, "d": 0.001}, "isotropic_a_MHz": {"HSE06": -0.61, "DD-PBE0": -2.72, "r²SCAN": -0.36, "PBEsol": -4.42, "PBEsol on the mesh": -6.02}, "axial_b_MHz": {"HSE06": 2.95, "DD-PBE0": 3.14, "r²SCAN": 2.85, "PBEsol": 4.36, "PBEsol on the mesh": 3.44}, "principal_values_in_HSE06_MHz": [5.29, -3.78, -3.34], "axis_of_b_in_HSE06": "-0.63 -0.36 0.69"}, {"nucleus": "¹³C", "count": 1, "role": "the one with the most spin in HSE06", "place_Å": "1.87 1.08 -1.28", "neighbours": "3 Si at 1.86 to 1.91 Å and 1 Sc at 2.14 Å", "spin_on_each_atom": {"HSE06": 0.578, "DD-PBE0": 0.524, "r²SCAN": 0.535, "PBEsol": 0.361, "PBEsol on the mesh": 0.363}, "spin_in_its_sphere_in_HSE06": {"s": 0.019, "p": 0.31}, "isotropic_a_MHz": {"HSE06": 65.2, "DD-PBE0": 55.8, "r²SCAN": 98.9, "PBEsol": 37.1, "PBEsol on the mesh": 34.4}, "core's_part_of_a_in_HSE06_MHz": -63.2, "axial_b_MHz": {"HSE06": 54.7, "DD-PBE0": 50.1, "r²SCAN": 52.6, "PBEsol": 34.0, "PBEsol on the mesh": 34.3}, "principal_values_in_HSE06_MHz": [175, 10.6, 10.3], "axis_of_b_in_HSE06": "0.83 0.48 -0.28"}, {"nucleus": "¹³C", "count": 2, "place_Å": "4.63 0.88 -1.17", "from_the_nearest_atom_with_the_most_spin_Å": 2.77, "neighbours": "4 Si at 1.87 to 1.90 Å", "spin_on_each_atom": {"HSE06": 0.068, "DD-PBE0": 0.07, "r²SCAN": 0.068, "PBEsol": 0.065, "PBEsol on the mesh": 0.06}, "spin_in_its_sphere_in_HSE06": {"s": 0.004, "p": 0.041}, "isotropic_a_MHz": {"HSE06": 18.0, "DD-PBE0": 15.5, "r²SCAN": 20.8, "PBEsol": 10.6, "PBEsol on the mesh": 9.91}, "core's_part_of_a_in_HSE06_MHz": -8.03, "axial_b_MHz": {"HSE06": 7.55, "DD-PBE0": 7.72, "r²SCAN": 7.74, "PBEsol": 6.97, "PBEsol on the mesh": 6.42}, "principal_values_in_HSE06_MHz": [33.1, 10.5, 10.3], "axis_of_b_in_HSE06": "0.99 0.15 -0.07"}, {"nucleus": "²⁹Si", "count": 2, "place_Å": "3.14 -0.04 -0.52", "from_the_nearest_atom_with_the_most_spin_Å": 1.86, "neighbours": "4 C at 1.86 to 1.88 Å", "spin_on_each_atom": {"HSE06": 0.0, "DD-PBE0": 0.002, "r²SCAN": -0.002, "PBEsol": 0.006, "PBEsol on the mesh": 0.006}, "spin_in_its_sphere_in_HSE06": {"s": -0.003, "p": -0.007, "d": 0.009}, "isotropic_a_MHz": {"HSE06": 29.5, "DD-PBE0": 25.6, "PBEsol": 15.7, "PBEsol on the mesh": 14.8}, "axial_b_MHz": {"HSE06": 0.5, "DD-PBE0": 0.5, "r²SCAN": 0.72, "PBEsol": 0.42, "PBEsol on the mesh": 0.44}, "principal_values_in_HSE06_MHz": [30.5, 29.2, 28.9], "axis_of_b_in_HSE06": "0.01 0.84 -0.54"}, {"nucleus": "²⁹Si", "count": 1, "place_Å": "1.62 0.94 -3.17", "from_the_nearest_atom_with_the_most_spin_Å": 1.91, "neighbours": "4 C at 1.84 to 1.94 Å", "spin_on_each_atom": {"HSE06": 0.004, "DD-PBE0": 0.005, "r²SCAN": 0.002, "PBEsol": 0.007, "PBEsol on the mesh": 0.006}, "spin_in_its_sphere_in_HSE06": {"s": -0.002, "p": -0.007, "d": 0.008}, "isotropic_a_MHz": {"HSE06": 21.3, "DD-PBE0": 18.3, "r²SCAN": 19.5, "PBEsol": 10.6, "PBEsol on the mesh": 10.5}, "axial_b_MHz": {"HSE06": 0.67, "DD-PBE0": 0.55, "r²SCAN": 0.54, "PBEsol": 0.24, "PBEsol on the mesh": 0.19}, "principal_values_in_HSE06_MHz": [22.6, 21.1, 20.1], "axis_of_b_in_HSE06": "0.78 0.45 -0.44"}, {"nucleus": "²⁹Si", "count": 2, "place_Å": "3.04 5.35 -0.54", "from_the_nearest_atom_with_the_most_spin_Å": 4.48, "neighbours": "4 C at 1.87 to 1.89 Å", "spin_on_each_atom": {"HSE06": 0.011, "DD-PBE0": 0.011, "r²SCAN": 0.011, "PBEsol": 0.009, "PBEsol on the mesh": 0.009}, "spin_in_its_sphere_in_HSE06": {"s": 0.001, "p": 0.006, "d": 0.002}, "isotropic_a_MHz": {"HSE06": -6.04, "DD-PBE0": -5.06, "r²SCAN": -6.27, "PBEsol": -3.19, "PBEsol on the mesh": -4.83}, "axial_b_MHz": {"HSE06": -2.52, "DD-PBE0": -2.5, "r²SCAN": -2.46, "PBEsol": -2.04, "PBEsol on the mesh": -1.99}, "principal_values_in_HSE06_MHz": [-11.1, -3.71, -3.34], "axis_of_b_in_HSE06": "0.05 0.94 0.34"}, {"nucleus": "¹³C", "count": 2, "caution": "Some of these results are doubtful; see the notes after them.", "place_Å": "-0.05 -2.06 -1.25", "from_the_nearest_atom_with_the_most_spin_Å": 3.68, "neighbours": "3 Si at 1.83 to 1.85 Å and 1 Sc at 2.07 Å", "spin_on_each_atom": {"HSE06": 0.018, "DD-PBE0": 0.024, "r²SCAN": 0.024, "PBEsol": 0.032, "PBEsol on the mesh": 0.057}, "spin_in_its_sphere_in_HSE06": {"s": 0.001, "p": 0.01}, "isotropic_a_MHz": {"HSE06": 1.8, "DD-PBE0": 1.75, "r²SCAN": 2.87, "PBEsol": 1.61, "PBEsol on the mesh": 3.28}, "core's_part_of_a_in_HSE06_MHz": -2.03, "axial_b_MHz": {"HSE06": 2.12, "DD-PBE0": 2.63, "r²SCAN": 2.75, "PBEsol": 3.31, "PBEsol on the mesh": 5.73}, "principal_values_in_HSE06_MHz": [6.04, -0.53, -0.13], "axis_of_b_in_HSE06": "-0.09 0.99 0.11", "notes_on_the_results": {"caution": ["Between the one k-point and the mesh, PBEsol differs by over a third in this shell's largest hyperfine coupling, so every method is rough there."]}}], "agreement_between_methods": {"about": "Each is against HSE06. The overlap is 1 − Σ|s − s′|/Σ(|s| + |s′|) over all atoms, and is 1 where their spins are the same. The counts and the mean are over the shells above that have a principal value of 5 MHz or more in HSE06, and the mean is of the changes' sizes, in the principal value whose axis lies nearest to that of HSE06's largest.", "DD-PBE0": {"overlap_of_the_atoms'_spins": 0.94, "shells_with_the_same_sign_of_a": "8 of 8", "same_strongest_shell": true, "mean_change_in_the_largest_principal_value_percent": 15}, "r²SCAN": {"overlap_of_the_atoms'_spins": 0.95, "shells_with_the_same_sign_of_a": "8 of 8", "same_strongest_shell": true, "mean_change_in_the_largest_principal_value_percent": 11}, "PBEsol": {"overlap_of_the_atoms'_spins": 0.77, "shells_with_the_same_sign_of_a": "7 of 8", "same_strongest_shell": true, "mean_change_in_the_largest_principal_value_percent": 39}}, "host_crystal": {"space_group": "P6_3mc", "primitive_cell_Å": ["3.0779 0.0000 0.0000", "-1.5390 2.6655 0.0000", "0.0000 0.0000 10.0772"], "supercell_matrix": [[0, 4, 0], [2, -1, -1], [-5, -2, 0]], "nearest_image_Å": 12.3}, "run_times": ["a rough start in PBEsol or PBEsol+U, an HSE06 relaxation, and the couplings in HSE06 and then in the three other methods, and in PBEsol on a mesh, in VASP (160 atoms): 4,493 s on 16 vCPUs (AMD EPYC)."]}